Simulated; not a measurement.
{"formula": "La3Pd7Au2", "space_group": "R-3m", "property": "Bader charges", "method": {"name": "r²SCAN, with Bader's analysis of the density", "program": "our DFT code", "known_error": "In our tests on over 100 crystals, our DFT code's and VASP's mean charges of an element differed by 0.01 e in the median, and by about 0.3 e at most, in perchlorates, where our DFT code's match a calculation with all the electrons."}, "notes": ["Sites are numbered by element in the order of the structure's list, and are given only where an element's atoms differ by 0.05 e or more.", "A Bader charge is not an oxidation state: in a salt it's usually smaller, and in an alloy it also counts how the atoms share the space.", "Our own script averages the atoms' charges, and gives any maximum of the density on a bond between two like atoms of a non-metal or metalloid to those atoms.", "Electrons between the atoms, as in an electride, count as an atom's unless the density has a maximum there.", "The values leave out spin–orbit coupling."], "values": {"mean_charges_e": {"La": 1.54, "Pd": -0.51, "Au": -0.52}, "charges_of_unlike_sites_e": {"La1": 1.68, "La2": 1.47, "Pd1": -0.6, "Pd2": -0.49}, "mean_basin_volumes_Å3": {"La": 21.2, "Pd": 18.8, "Au": 20.5}}, "structure": {"cell": {"a": 5.502, "c": 27.059}, "sites": [["La", "3a", 0, 0, 0], ["La", "6c", 0, 0, 0.1382], ["Pd", "3b", 0, 0, 0.5], ["Pd", "18h", 0.1653, 0.8347, 0.2484], ["Au", "6c", 0, 0, 0.3334]], "relaxed_in": "r²SCAN", "starting_structure": "a calculated one from the Alexandria database"}, "ground_state": {"method": "r²SCAN", "program": "our DFT code", "energy_above_hull_meV_per_atom": 47, "magnetic_order": "none"}, "run_times": {"this_property": ["Our DFT code, r²SCAN single point with Bader charges (12 atoms, 400 k-points): 67 s on 4 vCPUs (Intel Xeon)."]}}